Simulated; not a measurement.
{"formula": "BaHfTe3", "space_group": "Pnma", "property": "surface energy and band edges", "of": {"face": "(0 0 1)", "termination": "Te, with Ba at 0.64 Å beneath it as cut"}, "method": {"name": "r²SCAN+rVV10 on a slab, with HSE06 for the band edges that are marked so", "program": "dft", "known_error": "In our tests on ten faces, ionisation energies were on average 0.4 eV off in HSE06 and 0.8 in r²SCAN, and up to 1.1 and 1.7 too low (MgO), and seven faces' affinities 0.3 and 0.4 eV off on average, and up to 0.9 and 1.2; the surface energy is untested."}, "notes": ["The cut breaks 14.5 Ba–Te (3.51 to 3.62 Å) bonds per nm², for the two new faces together.", "The slab is bare and stoichiometric. A learned potential (PET-OMat) chose its cut and starting positions, from which r²SCAN+rVV10 relaxed it, with its middle held. A reconstruction may have been missed.", "The remaining notes are on the crystal's structure and ground state.", "The ground state's band edges weren't searched for again with spin–orbit coupling, so its gap with that may be too wide. The ground state's two gaps alone don't show whether spin–orbit coupling has inverted the bands."], "caution": "Some of these results are doubtful; see the notes after them.", "structure": {"cell": {"a": 9.7, "b": 4.279, "c": 16.023}, "sites": [["Ba", "4c", 0.0666, 0.25, 0.1743], ["Hf", "4c", 0.3377, 0.25, 0.9425], ["Te", "4c", 0.2129, 0.25, 0.7855], ["Te", "4c", 0.3356, 0.25, 0.5053], ["Te", "4c", 0.4726, 0.25, 0.1069]], "relaxed_in": "r²SCAN+rVV10", "starting_structure": "a calculated one from the Alexandria database", "slab": {"atoms": 40, "thickness_A": 32.0, "surface_cell": {"a": 4.28, "b": 9.7, "gamma": 90.0}}}, "values": {"surface_energy_J_per_m2": 0.54, "ionisation_energy_eV": 4.19, "electron_affinity_eV": 4.02, "ionisation_energy_hse06_eV": 4.26, "electron_affinity_hse06_eV": 3.92, "gap_at_face_eV": 0.17, "tensile_surface_stress_averaged_over_directions_N_per_m": 0.1, "outer_atoms_move_out_from_slab_middle_A": {"Te": 0.02}}, "ground_state": {"method": "r²SCAN+rVV10", "program": "dft", "energy_above_hull_meV_per_atom": 0, "magnetic_order": "none"}, "notes_on_the_results": {"notes": ["The values leave out spin–orbit coupling, which takes the crystal's gap from 0.17 to 0.10 eV, and can move both band edges. If it inverts the bands, the real face may have states that cross the gap.", "The remaining notes are on the crystal's structure and ground state.", "In r²SCAN+rVV10, a gap as narrow as this crystal's is often half the real one, or less."]}, "run_times": {"this_property": ["The learned potential PET-OMat, first guess at the structure, which DFT may not use (20 atoms): 10 s on 4 vCPUs (AMD EPYC).", "The learned potential PET-OMat, screening and relaxations of candidate slabs, 3 runs (at most 128 atoms): from 26 s (1 face) to 7.5 min (14 faces) on 16 vCPUs (AMD EPYC), summing to 9.1 min.", "r²SCAN+rVV10 relaxation in a fixed cell, 5 runs (cell with vacuum): from 43 s (20 atoms, 18 k-points, 5 steps) to 3.4 min (60 atoms, 12 k-points, 6 steps) on 16 vCPUs (Intel Xeon), summing to 7.6 min.", "r²SCAN+rVV10 single point, 9 runs: from 15 s (40 atoms, 4 k-points, cell with vacuum) to 1.7 min (60 atoms, 14 k-points, cell with vacuum) on 16 vCPUs (Intel Xeon), summing to 6.5 min.", "r²SCAN+rVV10 single point (20 atoms, 8 k-points, cell with vacuum): 30 s on 4 vCPUs (Intel Xeon).", "r²SCAN+rVV10 single point with band energies, 2 runs (cell with vacuum): 2.4 min (40 atoms, 21 k-points, bands at 21 k-points) and 3.1 min (60 atoms, 14 k-points, bands at 15 k-points) on 16 vCPUs (Intel Xeon).", "r²SCAN+rVV10 single point with band energies, 2 runs (20 atoms, bands at 1 k-point): 33 s (30 k-points) and 40 s (32 k-points) on 4 vCPUs (Intel Xeon).", "HSE06 single point with band energies, 3 runs (20 atoms, 24 k-points): from 63 s (bands at 3 k-points) to 66 s (bands at 4 k-points) on 32 vCPUs, summing to 3.2 min.", "HSE06 single point, 2 runs (cell with vacuum): 91 s (20 atoms, 8 k-points) and 3.6 min (40 atoms, 4 k-points) on 16 vCPUs (Intel Xeon).", "Together these used 11 vCPU-hours.", "These runs were for 3 cuts of its faces together."]}}